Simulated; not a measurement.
{"formula": "K2Pd3Te4", "space_group": "Fmmm", "property": "band gap", "method": {"name": "HSE06, without phonons or spin–orbit coupling, but for the values that name the coupling", "program": "dft", "known_error": "In our tests on nine compounds of Pd, Pt or Ir without moments, none an oxide, fluoride or chloride, HSE06 missed the measured gap by 0.3 eV on average, either way."}, "notes": ["HSE06's band edges were sought on its k-mesh, at points where the ground state's bands lie at or near their edges, and where its own levels pointed to a narrower gap. So a place that symmetry doesn't fix is usually taken from those bands, and is only rough.", "The change that spin–orbit coupling makes to the gap is from HSE06 made self-consistent with it.", "Coordinates of k are in the reciprocal axes of the conventional cell."], "structure": {"cell": {"a": 6.457, "b": 12.017, "c": 13.525}, "sites": [["K", "8i", 0, 0, 0.3625], ["Pd", "4a", 0, 0, 0], ["Pd", "8e", 0.25, 0.25, 0], ["Te", "16m", 0, 0.161, 0.1314]], "relaxed_in": "r²SCAN+rVV10", "starting_structure": "a calculated one, made by putting other elements into a structure from the Materials Project or the Crystallography Open Database and relaxing it with the learned potential PET-OMat"}, "values": {"band_gap_eV": 0.6, "gap_type": "indirect", "valence_top_at": "near k = (0.59, 0, 0)", "conduction_bottom_at": "near k = (0.45, 0, 1)", "least_direct_gap_eV": 0.9, "least_direct_gap_at": "near k = (0.67, 0, 0)", "band_gap_with_spin_orbit_eV": 0.58, "least_direct_gap_with_spin_orbit_eV": 0.88}, "ground_state": {"method": "r²SCAN+rVV10", "program": "dft", "energy_above_hull_meV_per_atom": 7, "band_gap_eV": 0.23, "band_gap_with_spin_orbit_eV": 0.23, "magnetic_order": "none"}, "run_times": {"this_property": ["HSE06 single point with band energies, 3 runs (9 atoms): from 23 s (3×3×3 k-mesh, bands at 2 k-points) to 26 s (81 k-points, bands at 8 k-points) on 16 vCPUs, summing to 74 s.", "HSE06 single point (9 atoms, 81 k-points): 17 s on 16 vCPUs (Intel Xeon 6975P-C).", "HSE06+SOC single point with band energies (9 atoms, 3×3×3 k-mesh, bands at 2 k-points): 80 s on 32 vCPUs (Intel Xeon).", "Together these used 67 vCPU-minutes."]}}